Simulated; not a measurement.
{"formula": "Na3PoF", "space_group": "Pm-3m", "property": "relaxed structure and formation energy", "method": {"name": "r²SCAN", "program": "our DFT code", "known_error": "On compounds other than oxides and halides in our tests, it missed measured formation enthalpies by 0.06 eV per atom and volumes by 1.6% on average."}, "notes": ["A learned potential took the relaxation's first steps, and DFT finished it. No distortion of lower symmetry was looked for, except any that an order of spins or orbitals brings, so the crystal may be unstable against one.", "The values with spin–orbit coupling rest on a further run, with no atom moved. All the others leave it out. In our tests on six compounds, our DFT code and VASP differed by 0.01 eV per atom on average in the coupling's effect on the formation energy.", "The hull is built from a list of measured and predicted phases of these elements, in the same method. Most of those were relaxed by a learned potential and then loosely by DFT, which in a few left the potential's cell as it was.", "Without spin–orbit coupling, which lowers free atoms of Tl, Pb, Bi and Po, the cohesive energy is too high.", "The density takes Po's mass number as 209.", "The formation energy is relative to bcc Na, simple cubic Po and F₂ molecules.", "Our list of phases has no other structure of this formula, so none was compared.", "Nearly all the compounds of Po from which the hull is built are copies of like elements' compounds, so a missing competing phase is likelier than usual.", "Polonium has no stable isotope, so this crystal is radioactive.", "Without spin–orbit coupling, the gap in r²SCAN of a compound of Pb, Bi or Po can be far wider than the real one, as it is in PbTe and Bi₂Te₃.", "With spin–orbit coupling a gap in r²SCAN is usually too narrow, so it needn't be nearer the real one than the gap without."], "values": {"formation_energy_eV_per_atom": -1.762, "energy_above_hull_meV_per_atom": 4, "cohesive_energy_eV_per_atom": 3.02, "band_gap_eV": 2.09, "gap_is_direct": false, "least_direct_gap_eV": 2.4, "density_g_per_cm3": 4.61, "volume_Å3_per_atom": 21.4, "magnetic_order": "none", "formation_energy_with_spin_orbit_eV_per_atom": -1.714, "band_gap_with_spin_orbit_eV": 1.68, "least_direct_gap_with_spin_orbit_eV": 1.79, "dimensions_of_bonding": 3, "is_polar": false, "nearest_neighbours_Å": {"Na–F": 2.37, "Na–Po": 3.36}, "neighbours": {"Na": "2 F at 2.37 Å (180° apart), 8 Na at 3.36 Å and 4 Po at 3.36 Å", "Po": "12 Na at 3.36 Å [cuboctahedron]", "F": "6 Na at 2.37 Å [FNa₆ octahedron]"}, "lowest_mixture_of_other_formulas": [{"formula": "Na2Po", "space_group": "Fm-3m", "share_of_atoms": 0.6, "formation_energy_eV_per_atom": -0.976, "structure_is_by_analogy": true}, {"formula": "NaF", "space_group": "Fm-3m", "share_of_atoms": 0.4, "formation_energy_eV_per_atom": -2.951, "structure_is_from": "the Materials Project"}], "energy_above_that_mixture_meV_per_atom": 4}, "structure": {"cell": {"a": 4.747}, "sites": [["Na", "3c", 0, 0.5, 0.5], ["Po", "1a", 0, 0, 0], ["F", "1b", 0.5, 0.5, 0.5]], "relaxed_in": "r²SCAN", "before_relaxation": {"source": "a guess, made by putting other elements into another crystal's structure, with its cell estimated from like compounds, by learned potentials and a fit to DFT's volumes", "space_group": "Pm-3m", "cell": {"a": 4.74}, "sites": [["Na", "3c", 0, 0.5, 0.5], ["Po", "1a", 0, 0, 0], ["F", "1b", 0.5, 0.5, 0.5]]}}, "notes_on_the_results": {"notes": ["The relaxed crystal is itself among the listed phases, one built by analogy with a form of Na₃TeF.", "No moments survive from a start with parallel spins.", "The band gap is indirect, from M to Γ. The least direct gap lies at Γ."]}, "run_times": {"relaxation_and_ground_state": ["The learned potential PET-MAD, first guess at the structure, which DFT may not use (5 atoms): 11 s on 4 vCPUs (AMD EPYC).", "Our DFT code, r²SCAN single point, 3 runs (5 atoms): from 3 s (54 k-points) to 5 s (5×5×5 k-mesh, spin-polarised) on 4 vCPUs (Intel Xeon), summing to 12 s.", "Our DFT code, r²SCAN relaxation (5 atoms, 5×5×5 k-mesh, 6 steps): 8 s on 4 vCPUs (Intel Xeon).", "Our DFT code, r²SCAN single point with band energies, 2 runs (5 atoms, 5×5×5 k-mesh): 3 s (bands at 6 k-points) and 6 s (bands at 36 k-points) on 4 vCPUs (Intel Xeon).", "Our DFT code, r²SCAN+SOC single point with band energies (5 atoms, 54 k-points, bands at 8 k-points): 11 s on 4 vCPUs (Intel Xeon).", "Our DFT code, r²SCAN+SOC single point with band energies (5 atoms, 54 k-points, with a search for the band edges over many further k-points): 26 s on 16 vCPUs (Intel Xeon).", "Together these used 10 vCPU-minutes."]}}